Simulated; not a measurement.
{"formula": "VMnAl", "space_group": "P3m1", "property": "relaxed structure and formation energy", "method": {"name": "r²SCAN", "program": "dft", "known_error": "On magnetic metals in our tests, it missed measured formation enthalpies by 0.08 eV per atom and volumes by 2% on average. Its competing phases and elements may have used any of our builds. Put on one zero, their energies agreed within 0.13 meV per atom in nine of ten, but about one magnetic run in fifty ended in another state."}, "notes": ["A learned potential took the relaxation's first steps, and DFT finished it. No distortion of lower symmetry was looked for, except any that an order of spins or orbitals brings, so the crystal may be unstable against one.", "In our tests the cohesive energies of 22 transition metals missed by 0.4 eV per atom on average, and a compound carries its elements' errors in proportion.", "The states at the Fermi level are averaged over about 0.1 eV.", "The formation energy is relative to bcc V, antiferromagnetic δ-Mn (lower in r²SCAN than its usual form) and fcc Al.", "r²SCAN can give a metal moments that are too large, or that the real one lacks, and can choose the wrong order.", "r²SCAN's large moments on V made several metals' volumes over 5% too large in our tests."], "structure": {"cell": {"a": 4.244, "c": 2.638}, "sites": [["V", "1a", 0, 0, 0], ["Mn", "1b", "1/3", "2/3", 0.2546], ["Al", "1c", "2/3", "1/3", 0.5919]], "relaxed_in": "r²SCAN", "before_relaxation": {"source": "a calculated one from the Alexandria database", "space_group": "P3m1", "cell": {"a": 4.115, "c": 2.621}, "sites": [["V", "1a", 0, 0, 0], ["Mn", "1b", "1/3", "2/3", 0.2328], ["Al", "1c", "2/3", "1/3", 0.5869]]}}, "values": {"formation_energy_eV_per_atom": -0.316, "energy_above_hull_meV_per_atom": 41, "cohesive_energy_eV_per_atom": 4.15, "band_gap_eV": 0.0, "states_at_fermi_level_per_eV_per_atom": 0.23, "unenhanced_sommerfeld_coefficient_mJ_per_K2_per_mol_of_atoms": 0.54, "density_g_per_cm3": 5.36, "volume_Å3_per_atom": 13.72, "magnetic_order": "antiferromagnetic", "kind_of_order_is_decided_in_this_method": true, "net_moment_μB_per_formula_unit": 0.0, "dimensions_of_bonding": 3, "is_polar": true, "nearest_neighbours_Å": {"V–Mn": 2.54, "Mn–Al": 2.61}, "neighbours": {"V": "6 Mn (3 at 2.54 and 3 at 3.14 Å), 2 V at 2.64 Å and 6 Al (3 at 2.68 and 3 at 2.91 Å)", "Mn": "6 V (3 at 2.54 and 3 at 3.14 Å), 6 Al (3 at 2.61 and 3 at 3.01 Å) and 2 Mn at 2.64 Å", "Al": "6 Mn (3 at 2.61 and 3 at 3.01 Å), 2 Al at 2.64 Å and 6 V (3 at 2.68 and 3 at 2.91 Å)"}, "lowest_mixture_of_other_formulas": [{"formula": "Mn2VAl", "space_group": "Fm-3m", "share_of_atoms": 0.667, "formation_energy_eV_per_atom": -0.359, "structure_is_from": "the Materials Project"}, {"formula": "VAl", "space_group": "P2_1/m", "share_of_atoms": 0.333, "formation_energy_eV_per_atom": -0.351, "structure_is_from": "OQMD"}], "energy_above_that_mixture_meV_per_atom": 41}, "notes_on_the_results": {"notes": ["The hull is built from a list of measured and predicted phases of these elements, in the same method. Most of those were relaxed by a learned potential and then loosely by DFT, which in a few left the potential's cell as it was. Where a further search of such a phase's structure and magnetic order ended lower and lowers the hull, that result counts.", "Another structure of this formula, one from OQMD in space group I4mm, lies 10 meV per atom below the crystal. That structure has a formation energy of −0.326 eV per atom and 13.9 Å³ per atom, and is listed with 3 atoms in its primitive cell. On its own mesh of k-points, that structure's gap is zero in r²SCAN.", "It has no gap, as the valence and conduction bands overlap, by at least 0.52 eV."]}, "run_times": {"relaxation_and_ground_state": ["The learned potential PET-OMat, first guess at the structure, which DFT may not use (3 atoms): 5 s on 4 vCPUs (AMD EPYC).", "r²SCAN single point, 3 runs (3 atoms, spin-polarised): from 15 s (243 k-points) to 81 s (1,050 k-points, light settings) on 4 vCPUs (Intel Xeon), summing to 2.8 min.", "r²SCAN relaxation (3 atoms, 1,125 k-points, spin-polarised, 7 steps): 26 s on 4 vCPUs (Intel Xeon).", "r²SCAN relaxation, 4 runs (spin-polarised): from 11 s (6 atoms, 525 k-points, 6 steps) to 28 s (6 atoms, 480 k-points, 10 steps) on 16 vCPUs (Intel Xeon), summing to 75 s.", "r²SCAN single point, 12 runs: from 7 s (3 atoms, 1,125 k-points, light settings) to 26 s (6 atoms, 1,152 k-points, spin-polarised) on 4 vCPUs (Intel Xeon), summing to 2.5 min.", "r²SCAN single point, 6 runs (spin-polarised, light settings): from 8 s (12 atoms, 400 k-points) to 19 s (6 atoms, 720 k-points) on 16 vCPUs (Intel Xeon), summing to 77 s.", "r²SCAN single point with band energies, 2 runs (6 atoms, 1,152 k-points, spin-polarised): 15 s (bands at 330 k-points) and 19 s (bands at 886 k-points) on 16 vCPUs (Intel Xeon).", "r²SCAN single point with band energies (6 atoms, 1,152 k-points, bands at 10 k-points, spin-polarised): 26 s on 4 vCPUs (Intel Xeon).", "Together these used 75 vCPU-minutes."]}}